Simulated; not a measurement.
{"formula": "Ca2NiPt4Si3", "space_group": "P-4m2", "property": "relaxed structure and formation energy", "method": {"name": "r²SCAN", "program": "our DFT code", "known_error": "On magnetic metals in our tests, it missed measured formation enthalpies by 0.08 eV per atom and volumes by 2% on average. Its competing phases and elements may have used any of our builds. Put on one zero, their energies agreed within 0.13 meV per atom in nine of ten, but about one magnetic run in fifty ended in another state."}, "notes": ["A learned potential took the relaxation's first steps, and DFT finished it. No distortion of lower symmetry was looked for, except any that an order of spins or orbitals brings, so the crystal may be unstable against one.", "The values with spin–orbit coupling rest on a further run, with no atom moved and the spins started along c. All the others leave it out. In our tests on six compounds, our DFT code and VASP differed by 0.01 eV per atom on average in the coupling's effect on the formation energy.", "The hull is built from a list of measured and predicted phases of these elements, in the same method. Most of those were relaxed by a learned potential and then loosely by DFT, which in a few left the potential's cell as it was.", "In our tests the cohesive energies of 22 transition metals missed by 0.4 eV per atom on average, and a compound carries its elements' errors in proportion.", "The states at the Fermi level are averaged over about 0.1 eV.", "A label such as Pt1 counts that element's sites, in the structure's order.", "The formation energy is relative to fcc Ca, ferromagnetic fcc Ni, fcc Pt and diamond Si.", "Our list of phases has no other structure of this formula, so none was compared."], "caution": "Some of these results are doubtful; see the notes after them.", "values": {"formation_energy_eV_per_atom": -0.906, "energy_above_hull_meV_per_atom": 76, "cohesive_energy_eV_per_atom": 5.46, "band_gap_eV": 0.0, "states_at_fermi_level_per_eV_per_atom": 0.68, "unenhanced_sommerfeld_coefficient_mJ_per_K2_per_mol_of_atoms": 1.59, "density_g_per_cm3": 9.7, "volume_Å3_per_atom": 17.17, "magnetic_order": "ferromagnetic", "kind_of_order_is_decided_in_this_method": false, "net_moment_μB_per_formula_unit": 0.45, "formation_energy_with_spin_orbit_eV_per_atom": -0.891, "band_gap_with_spin_orbit_eV": 0.0, "dimensions_of_bonding": 3, "is_polar": false, "nearest_neighbours_Å": {"Pt–Si": 2.34, "Ni–Pt": 2.47, "Ca–Pt": 3.12}, "neighbours": {"Ca": "8 Pt (4 at 3.12 and 4 at 3.32 Å), 2 Ni at 3.18 Å and 6 Si (2 at 3.18 and 4 at 3.19 Å)", "Ni": "4 Pt at 2.47 Å, 4 Si at 2.93 Å and 4 Ca at 3.18 Å [distorted cuboctahedron]", "Pt1 and Pt2": "4 Si at 2.46 Å, 4 Pt at 2.93 Å and 4 Ca at 3.32 Å", "Pt3": "3 Si (1 at 2.34 and 2 at 2.47 Å), 2 Ni at 2.47 Å and 4 Ca at 3.12 Å", "Si1": "4 Pt at 2.47 Å, 4 Ni at 2.93 Å and 4 Ca at 3.18 Å [distorted cuboctahedron]", "Si2": "5 Pt (1 at 2.34 and 4 at 2.46 Å) and 4 Ca at 3.19 Å"}, "shortest_distances_of_other_pairs_Å": {"Si–Si": 3.95}, "lowest_mixture_of_other_formulas": [{"formula": "CaPt2Si", "space_group": "Cmcm", "share_of_atoms": 0.6, "formation_energy_eV_per_atom": -1.082, "structure_is_from": "our own calculations"}, {"formula": "CaPt2Si2", "space_group": "P4/nmm", "share_of_atoms": 0.25, "formation_energy_eV_per_atom": -1.013, "structure_is_by_analogy": true}, {"formula": "Ni2Si", "space_group": "Pnma", "share_of_atoms": 0.15, "formation_energy_eV_per_atom": -0.529, "structure_is_from": "the Materials Project"}], "energy_above_that_mixture_meV_per_atom": 76}, "structure": {"cell": {"a": 4.139, "c": 10.023}, "sites": [["Ca", "2g", 0, 0.5, 0.2409], ["Ni", "1a", 0, 0, 0], ["Pt", "1c", 0.5, 0.5, 0.5], ["Pt", "1d", 0, 0, 0.5], ["Pt", "2g", 0, 0.5, 0.8658], ["Si", "1b", 0.5, 0.5, 0], ["Si", "2g", 0, 0.5, 0.6326]], "relaxed_in": "r²SCAN", "before_relaxation": {"source": "a calculated one from the Alexandria database", "space_group": "P-4m2", "cell": {"a": 4.172, "c": 10.1}, "sites": [["Ca", "2g", 0, 0.5, 0.2411], ["Ni", "1a", 0, 0, 0], ["Pt", "1c", 0.5, 0.5, 0.5], ["Pt", "1d", 0, 0, 0.5], ["Pt", "2g", 0, 0.5, 0.8651], ["Si", "1b", 0.5, 0.5, 0], ["Si", "2g", 0, 0.5, 0.6321]]}}, "notes_on_the_results": {"notes": ["In a separate calculation of its elastic constants at 0 K, a strain lowered the structure's energy, so it came out mechanically unstable. These values are for it undistorted.", "The magnetic order is undecided, since the lowest states are too close to rank with confidence. DFT often gives a metal weak moments that the real one lacks, so this one's may not be real.", "Its states at the Fermi level have no value with spin–orbit coupling, since the ground state and the further runs with it and without it don't all have the same net moment, which may or may not be the coupling's doing."]}, "run_times": {"relaxation_and_ground_state": ["The learned potential PET-OMat, first guess at the structure, which DFT may not use (10 atoms): 11 s on 4 vCPUs (AMD EPYC).", "Our DFT code, r²SCAN single point, 10 runs: from 11 s (10 atoms, 196 k-points, spin-polarised, light settings) to 36 s (20 atoms, 98 k-points, spin-polarised, light settings) on 4 vCPUs (AMD EPYC), summing to 4.1 min.", "Our DFT code, r²SCAN single point, 5 runs (spin-polarised): from 18 s (10 atoms, 576 k-points) to 41 s (20 atoms, 288 k-points) on 16 vCPUs (AMD EPYC), summing to 2.2 min.", "Our DFT code, r²SCAN relaxation (10 atoms, 256 k-points, 5 steps): 14 s on 16 vCPUs (AMD EPYC).", "Our DFT code, r²SCAN single point (20 atoms, 100 k-points, spin-polarised, light settings): 38 s on 4 vCPUs (AMD EPYC).", "Our DFT code, r²SCAN single point, 2 runs (spin-polarised, light settings): 77 s (20 atoms, 128 k-points) and 80 s (40 atoms, 49 k-points) on 16 vCPUs (AMD EPYC).", "Our DFT code, r²SCAN single point with band energies (10 atoms, 576 k-points, bands at 144 k-points, spin-polarised): 32 s on 16 vCPUs (AMD EPYC).", "Our DFT code, r²SCAN single point with density of states, 2 runs (10 atoms, 147 k-points, 1,176-point k-mesh for the density of states, spin-polarised): 20 to 23 s each on 16 vCPUs (AMD EPYC).", "Our DFT code, r²SCAN+SOC single point with density of states (10 atoms, 147 k-points, 1,176-point k-mesh for the density of states): 52 s on 16 vCPUs (AMD EPYC).", "Together these used 2.2 vCPU-hours."]}}